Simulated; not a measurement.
{"material": "amorphous Ga₀.₆La₀.₄O₁.₅ on GaN", "family": "amorphous insulators on GaN and silicon carbide", "design": {"channel": "GaN", "host": "Ga", "guest": "La", "share": 0.4, "nitrogen": 0}, "what": "one periodic stack of amorphous Ga₀.₆La₀.₄O₁.₅ and GaN(0001), with two interfaces", "formula": "Ga148La18H18N120O78", "method": "Quenched from the melt with the learned potential PET-MAD, and partly relaxed in r²SCAN with the channel's inner planes held. The barriers use this stack's line-up, HSE06 edges for the channel, and dielectric-dependent PBE0 edges for the vibrating glass. The channel is two mirrored halves, whose backs are capped with hydrogen and face each other across a gap.", "check_against_measurements": {"summary": "Barriers for holes were compared with 18 photoemission values from three groups, mostly of simple oxides on GaN. A change of insulator within one group's values was 0.63 eV off, against 1.03 eV for predicting no change, but among the metal oxides alone it was hardly better than predicting no change. Barriers for electrons failed the same check (1.6 eV off, no better than no change), and oxynitrides, the interface's own dipole and the other properties are unchecked.", "properties": {"barrier for holes": {"bar": "missed, with an error in a change of 0.63 eV, where 0.5 was allowed and predicting no change gives 1.03", "least_change_taken_as_resolved": "0.65 eV"}}, "failed": {"barrier for electrons": "an error in a change of 1.63 eV, against a bar of 0.50 and 1.60 for predicting no change"}}, "known_limit": "Against 12 measured cases on GaN and SiC, ten of this method's conduction edges were within about 0.8 eV, as often high as low. MgO's was about 3 eV too low, and that of an oxide of Al and Ti 1.5 eV too high. So a change in the barrier for electrons between insulators was no better than predicting none.", "caveats": ["By our own rule, a cell is partly crystallised if its cations' strongest Bragg peak is over half a perfect crystal's. Glassy ones have 0.15 to 0.4 of it, and some lie between.", "The hybrid's gaps of these glasses can miss those of real films by about 2 eV either way. Silica's is 9.9 eV against a measured 8.9 (Afanas'ev and Stesmans, 2000), and MgO's barriers on GaN are 2.3 eV for holes and 0.1 for electrons, against a measured 1.2 and 2.8 (Supardan and colleagues, 2019)."], "against_photoemission": "This very pair wasn't compared. In the check's Ga₂O₃ on GaN, the insulator's conduction edge over the channel's valence edge is 0.38 eV below one group's measured value, and the barrier for holes is within 0.1 eV of one group's measured value. This design may miss by another amount.", "quench_ps": 13.8, "partly_crystallised": false, "strongest_bragg_peak_of_the_cations": 0.236, "barriers_ev": {"electrons": 0.988, "holes": 1.054}, "r2scan_gap_at_one_k_point_ev": 2.003, "largest_force_left_ev_angstrom": 0.172, "structure_from_learned_potential": {"lattice_angstrom": [[9.567, 5.524, 0.0], [-9.567, 5.524, 0.0], [0.0, 0.0, 48.045]], "sites_fractional": [["Ga", 0.0064, 0.4999, 0.582], ["Ga", 0.1645, 0.8327, 0.5839], ["Ga", 0.9922, 0.9895, 0.5845], ["Ga", 0.1736, 0.3303, 0.5808], ["Ga", 0.3326, 0.6683, 0.5839], ["Ga", 0.3337, 0.1608, 0.5825], ["Ga", 0.5034, 0.4984, 0.5831], ["Ga", 0.6622, 0.828, 0.585], ["Ga", 0.5025, 0.9945, 0.5823], ["Ga", 0.666, 0.3281, 0.5811], ["Ga", 0.8355, 0.6611, 0.5823], ["Ga", 0.8406, 0.1678, 0.5858], ["N", 0.1673, 0.6682, 0.5699], ["N", 0.3347, 0.9962, 0.5706], ["N", 0.1642, 0.1572, 0.5708], ["N", 0.3377, 0.5026, 0.5706], ["N", 0.4999, 0.8292, 0.5697], ["N", 0.4984, 0.3302, 0.5698], ["N", 0.6686, 0.665, 0.571], ["N", 0.8288, 0.9971, 0.5717], ["N", 0.6717, 0.1625, 0.5706], ["N", 0.8356, 0.4931, 0.5698], ["N", 0.9995, 0.8299, 0.5695], ["N", 0.0051, 0.3315, 0.5703], ["Ga", 0.167, 0.6675, 0.5295], ["Ga", 0.3332, 0.999, 0.5297], ["Ga", 0.1658, 0.1643, 0.5297], ["Ga", 0.3344, 0.5014, 0.5296], ["Ga", 0.5003, 0.8327, 0.5295], ["Ga", 0.4996, 0.3332, 0.5292], ["Ga", 0.6671, 0.6672, 0.53], ["Ga", 0.8324, 0.9997, 0.5306], ["Ga", 0.668, 0.1656, 0.5298], ["Ga", 0.834, 0.4995, 0.5292], ["Ga", 0.0003, 0.8333, 0.5295], ["Ga", 0.9996, 0.3325, 0.5296], ["N", 0.0, 0.5, 0.5166], ["N", 0.1667, 0.8333, 0.5166], ["N", 0.0, 0.0, 0.5166], ["N", 0.1667, 0.3333, 0.5166], ["N", 0.3333, 0.6667, 0.5166], ["N", 0.3333, 0.1667, 0.5166], ["N", 0.5, 0.5, 0.5166], ["N", 0.6667, 0.8333, 0.5166], ["N", 0.5, 0.0, 0.5166], ["N", 0.6667, 0.3333, 0.5166], ["N", 0.8333, 0.6667, 0.5166], ["N", 0.8333, 0.1667, 0.5166], ["Ga", 0.0, 0.5, 0.4759], ["Ga", 0.1667, 0.8333, 0.4759], ["Ga", 0.0, 0.0, 0.4759], ["Ga", 0.1667, 0.3333, 0.4759], ["Ga", 0.3333, 0.6667, 0.4759], ["Ga", 0.3333, 0.1667, 0.4759], ["Ga", 0.5, 0.5, 0.4759], ["Ga", 0.6667, 0.8333, 0.4759], ["Ga", 0.5, 0.0, 0.4759], ["Ga", 0.6667, 0.3333, 0.4759], ["Ga", 0.8333, 0.6667, 0.4759], ["Ga", 0.8333, 0.1667, 0.4759], ["N", 0.1667, 0.6667, 0.4625], ["N", 0.3333, 1.0, 0.4625], ["N", 0.1667, 0.1667, 0.4625], ["N", 0.3333, 0.5, 0.4625], ["N", 0.5, 0.8333, 0.4625], ["N", 0.5, 0.3333, 0.4625], ["N", 0.6667, 0.6667, 0.4625], ["N", 0.8333, 1.0, 0.4625], ["N", 0.6667, 0.1667, 0.4625], ["N", 0.8333, 0.5, 0.4625], ["N", 0.0, 0.8333, 0.4625], ["N", 1.0, 0.3333, 0.4625], ["Ga", 0.1667, 0.6667, 0.4218], ["Ga", 0.3333, 1.0, 0.4218], ["Ga", 0.1667, 0.1667, 0.4218], ["Ga", 0.3333, 0.5, 0.4218], ["Ga", 0.5, 0.8333, 0.4218], ["Ga", 0.5, 0.3333, 0.4218], ["Ga", 0.6667, 0.6667, 0.4218], ["Ga", 0.8333, 1.0, 0.4218], ["Ga", 0.6667, 0.1667, 0.4218], ["Ga", 0.8333, 0.5, 0.4218], ["Ga", 0.0, 0.8333, 0.4218], ["Ga", 1.0, 0.3333, 0.4218], ["N", 0.0, 0.5, 0.4085], ["N", 0.1667, 0.8333, 0.4085], ["N", 0.0, 0.0, 0.4085], ["N", 0.1667, 0.3333, 0.4085], ["N", 0.3333, 0.6667, 0.4085], ["N", 0.3333, 0.1667, 0.4085], ["N", 0.5, 0.5, 0.4085], ["N", 0.6667, 0.8333, 0.4085], ["N", 0.5, 0.0, 0.4085], ["N", 0.6667, 0.3333, 0.4085], ["N", 0.8333, 0.6667, 0.4085], ["N", 0.8333, 0.1667, 0.4085], ["Ga", 0.0, 0.5, 0.3678], ["Ga", 0.1667, 0.8333, 0.3678], ["Ga", 0.0, 0.0, 0.3678], ["Ga", 0.1667, 0.3333, 0.3678], ["Ga", 0.3333, 0.6667, 0.3678], ["Ga", 0.3333, 0.1667, 0.3678], ["Ga", 0.5, 0.5, 0.3678], ["Ga", 0.6667, 0.8333, 0.3678], ["Ga", 0.5, 0.0, 0.3678], ["Ga", 0.6667, 0.3333, 0.3678], ["Ga", 0.8333, 0.6667, 0.3678], ["Ga", 0.8333, 0.1667, 0.3678], ["N", 0.1667, 0.6667, 0.3544], ["N", 0.3333, 1.0, 0.3544], ["N", 0.1667, 0.1667, 0.3544], ["N", 0.3333, 0.5, 0.3544], ["N", 0.5, 0.8333, 0.3544], ["N", 0.5, 0.3333, 0.3544], ["N", 0.6667, 0.6667, 0.3544], ["N", 0.8333, 1.0, 0.3544], ["N", 0.6667, 0.1667, 0.3544], ["N", 0.8333, 0.5, 0.3544], ["N", 0.0, 0.8333, 0.3544], ["N", 1.0, 0.3333, 0.3544], ["H", 0.3333, 1.0, 0.3332], ["H", 0.1667, 0.1667, 0.3332], ["H", 0.3333, 0.5, 0.3332], ["H", 0.5, 0.8333, 0.3332], ["H", 0.6667, 0.6667, 0.3332], ["H", 0.6667, 0.1667, 0.3332], ["H", 0.8333, 0.5, 0.3332], ["H", 0.0, 0.8333, 0.3332], ["H", 1.0, 0.3333, 0.3332], ["Ga", 0.9958, 0.4992, 0.9999], ["Ga", 0.1646, 0.8337, 0.0011], ["Ga", 0.0002, 0.0021, 0.9994], ["Ga", 0.1654, 0.3354, 0.9968], ["Ga", 0.331, 0.6685, 0.001], ["Ga", 0.3309, 0.1662, 0.0019], ["Ga", 0.4977, 0.4974, 0.9991], ["Ga", 0.6636, 0.8317, 0.997], ["Ga", 0.4992, 0.9981, 0.0004], ["Ga", 0.6634, 0.33, 0.0003], ["Ga", 0.8295, 0.6669, 0.0047], ["Ga", 0.8334, 0.1662, 0.0001], ["N", 0.1621, 0.6658, 0.0137], ["N", 0.3324, 0.9978, 0.0135], ["N", 0.1644, 0.1699, 0.0127], ["N", 0.3307, 0.4993, 0.0122], ["N", 0.4995, 0.8332, 0.0132], ["N", 0.4989, 0.3332, 0.0139], ["N", 0.6597, 0.6667, 0.0135], ["N", 0.8314, 0.9973, 0.0123], ["N", 0.666, 0.1651, 0.0135], ["N", 0.8294, 0.4966, 0.0137], ["N", 0.0006, 0.8367, 0.0143], ["N", 0.9999, 0.3339, 0.0124], ["Ga", 0.1661, 0.6664, 0.0542], ["Ga", 0.3337, 0.9996, 0.0543], ["Ga", 0.1659, 0.1676, 0.0537], ["Ga", 0.3327, 0.4991, 0.0533], ["Ga", 0.5007, 0.8335, 0.0538], ["Ga", 0.5005, 0.334, 0.0542], ["Ga", 0.6642, 0.6671, 0.0541], ["Ga", 0.8327, 0.9989, 0.0533], ["Ga", 0.6668, 0.1665, 0.0541], ["Ga", 0.833, 0.4986, 0.0544], ["Ga", 0.001, 0.8349, 0.0547], ["Ga", 0.0007, 0.3333, 0.0534], ["N", 0.0, 0.5, 0.0674], ["N", 0.1667, 0.8333, 0.0674], ["N", 0.0, 0.0, 0.0674], ["N", 0.1667, 0.3333, 0.0674], ["N", 0.3333, 0.6667, 0.0674], ["N", 0.3333, 0.1667, 0.0674], ["N", 0.5, 0.5, 0.0674], ["N", 0.6667, 0.8333, 0.0674], ["N", 0.5, 0.0, 0.0674], ["N", 0.6667, 0.3333, 0.0674], ["N", 0.8333, 0.6667, 0.0674], ["N", 0.8333, 0.1667, 0.0674], ["Ga", 0.0, 0.5, 0.1081], ["Ga", 0.1667, 0.8333, 0.1081], ["Ga", 0.0, 0.0, 0.1081], ["Ga", 0.1667, 0.3333, 0.1081], ["Ga", 0.3333, 0.6667, 0.1081], ["Ga", 0.3333, 0.1667, 0.1081], ["Ga", 0.5, 0.5, 0.1081], ["Ga", 0.6667, 0.8333, 0.1081], ["Ga", 0.5, 0.0, 0.1081], ["Ga", 0.6667, 0.3333, 0.1081], ["Ga", 0.8333, 0.6667, 0.1081], ["Ga", 0.8333, 0.1667, 0.1081], ["N", 0.1667, 0.6667, 0.1214], ["N", 0.3333, 1.0, 0.1214], ["N", 0.1667, 0.1667, 0.1214], ["N", 0.3333, 0.5, 0.1214], ["N", 0.5, 0.8333, 0.1214], ["N", 0.5, 0.3333, 0.1214], ["N", 0.6667, 0.6667, 0.1214], ["N", 0.8333, 1.0, 0.1214], ["N", 0.6667, 0.1667, 0.1214], ["N", 0.8333, 0.5, 0.1214], ["N", 0.0, 0.8333, 0.1214], ["N", 1.0, 0.3333, 0.1214], ["Ga", 0.1667, 0.6667, 0.1622], ["Ga", 0.3333, 1.0, 0.1622], ["Ga", 0.1667, 0.1667, 0.1622], ["Ga", 0.3333, 0.5, 0.1622], ["Ga", 0.5, 0.8333, 0.1622], ["Ga", 0.5, 0.3333, 0.1622], ["Ga", 0.6667, 0.6667, 0.1622], ["Ga", 0.8333, 1.0, 0.1622], ["Ga", 0.6667, 0.1667, 0.1622], ["Ga", 0.8333, 0.5, 0.1622], ["Ga", 0.0, 0.8333, 0.1622], ["Ga", 1.0, 0.3333, 0.1622], ["N", 0.0, 0.5, 0.1755], ["N", 0.1667, 0.8333, 0.1755], ["N", 0.0, 0.0, 0.1755], ["N", 0.1667, 0.3333, 0.1755], ["N", 0.3333, 0.6667, 0.1755], ["N", 0.3333, 0.1667, 0.1755], ["N", 0.5, 0.5, 0.1755], ["N", 0.6667, 0.8333, 0.1755], ["N", 0.5, 0.0, 0.1755], ["N", 0.6667, 0.3333, 0.1755], ["N", 0.8333, 0.6667, 0.1755], ["N", 0.8333, 0.1667, 0.1755], ["Ga", 0.0, 0.5, 0.2162], ["Ga", 0.1667, 0.8333, 0.2162], ["Ga", 0.0, 0.0, 0.2162], ["Ga", 0.1667, 0.3333, 0.2162], ["Ga", 0.3333, 0.6667, 0.2162], ["Ga", 0.3333, 0.1667, 0.2162], ["Ga", 0.5, 0.5, 0.2162], ["Ga", 0.6667, 0.8333, 0.2162], ["Ga", 0.5, 0.0, 0.2162], ["Ga", 0.6667, 0.3333, 0.2162], ["Ga", 0.8333, 0.6667, 0.2162], ["Ga", 0.8333, 0.1667, 0.2162], ["N", 0.1667, 0.6667, 0.2295], ["N", 0.3333, 1.0, 0.2295], ["N", 0.1667, 0.1667, 0.2295], ["N", 0.3333, 0.5, 0.2295], ["N", 0.5, 0.8333, 0.2295], ["N", 0.5, 0.3333, 0.2295], ["N", 0.6667, 0.6667, 0.2295], ["N", 0.8333, 1.0, 0.2295], ["N", 0.6667, 0.1667, 0.2295], ["N", 0.8333, 0.5, 0.2295], ["N", 0.0, 0.8333, 0.2295], ["N", 1.0, 0.3333, 0.2295], ["H", 0.3333, 1.0, 0.2508], ["H", 0.1667, 0.1667, 0.2508], ["H", 0.3333, 0.5, 0.2508], ["H", 0.5, 0.8333, 0.2508], ["H", 0.6667, 0.6667, 0.2508], ["H", 0.6667, 0.1667, 0.2508], ["H", 0.8333, 0.5, 0.2508], ["H", 0.0, 0.8333, 0.2508], ["H", 1.0, 0.3333, 0.2508], ["O", 0.2487, 0.7071, 0.7348], ["O", 0.8292, 0.6811, 0.9671], ["O", 0.9631, 0.9563, 0.7872], ["O", 0.7577, 0.0203, 0.7435], ["La", 0.6385, 0.233, 0.8839], ["O", 0.5382, 0.0922, 0.7857], ["La", 0.8372, 0.9917, 0.6612], ["Ga", 0.951, 0.7934, 0.6402], ["O", 0.645, 0.0998, 0.8482], ["O", 0.4983, 0.4913, 0.9606], ["O", 0.5133, 0.015, 0.9607], ["O", 0.6097, 0.7973, 0.6227], ["O", 0.5681, 0.5731, 0.9028], ["O", 0.7473, 0.7224, 0.6626], ["Ga", 0.4885, 0.1608, 0.9484], ["O", 0.82, 0.801, 0.8659], ["Ga", 0.3451, 0.3208, 0.6371], ["La", 0.741, 0.2551, 0.8124], ["O", 0.5043, 0.9955, 0.6213], ["O", 0.9473, 0.943, 0.621], ["O", 0.2156, 0.2934, 0.8108], ["O", 0.5622, 0.1555, 0.7281], ["O", 0.5576, 0.5891, 0.8376], ["Ga", 0.9881, 0.8767, 0.8883], ["La", 0.1846, 0.5158, 0.762], ["O", 0.7387, 0.3726, 0.769], ["O", 0.7469, 0.4398, 0.8443], ["La", 0.2334, 0.9685, 0.6724], ["Ga", 0.6551, 0.507, 0.8212], ["La", 0.7224, 0.8217, 0.7689], ["O", 0.3015, 0.2969, 0.6734], ["O", 0.7125, 0.4404, 0.6892], ["O", 0.3979, 0.5068, 0.774], ["Ga", 0.0554, 0.3475, 0.6359], ["O", 0.3521, 0.1665, 0.6225], ["O", 0.1421, 0.817, 0.9611], ["Ga", 0.5798, 0.643, 0.6455], ["O", 0.0292, 0.5824, 0.7917], ["O", 0.5, 0.4811, 0.6225], ["Ga", 0.6283, 0.6775, 0.8725], ["La", 0.9602, 0.5865, 0.8714], ["O", 0.8307, 0.1621, 0.9615], ["O", 0.9862, 0.7653, 0.8296], ["O", 0.6033, 0.9156, 0.6734], ["O", 0.3148, 0.6786, 0.9628], ["O", 0.662, 0.6074, 0.7348], ["O", 0.0193, 0.9957, 0.9605], ["O", 0.2961, 0.8578, 0.8292], ["Ga", 0.158, 0.803, 0.7441], ["O", 0.9147, 0.2173, 0.7935], ["O", 0.6473, 0.8427, 0.9586], ["O", 0.4273, 0.6118, 0.6661], ["O", 0.1059, 0.4147, 0.6722], ["La", 0.1977, 0.1707, 0.7253], ["O", 0.1295, 0.8411, 0.8792], ["Ga", 0.9805, 0.8217, 0.9502], ["O", 0.4675, 0.7885, 0.7965], ["La", 0.8361, 0.671, 0.704], ["La", 0.1504, 0.3668, 0.8576], ["O", 0.0441, 0.5015, 0.6212], ["O", 0.4933, 0.1478, 0.6725], ["La", 0.8328, 0.4498, 0.6494], ["La", 0.8039, 0.0317, 0.8688], ["O", 0.2333, 0.8685, 0.7791], ["O", 0.4489, 0.1759, 0.9119], ["O", 0.7999, 0.251, 0.6811], ["Ga", 0.8644, 0.5645, 0.7741], ["O", 0.0162, 0.6684, 0.6647], ["La", 0.1977, 0.1734, 0.9292], ["O", 0.5245, 0.7436, 0.7369], ["O", 0.2019, 0.9499, 0.7197], ["O", 0.6498, 0.317, 0.9614], ["O", 0.3062, 0.4458, 0.721], ["O", 0.1657, 0.3384, 0.9577], ["O", 0.917, 0.7397, 0.9157], ["O", 0.5205, 0.3391, 0.8071], ["O", 0.1951, 0.3281, 0.6197], ["O", 0.9774, 0.3525, 0.7345], ["O", 0.6541, 0.308, 0.6192], ["Ga", 0.3742, 0.3428, 0.7901], ["O", 0.3344, 0.1531, 0.964], ["Ga", 0.1228, 0.7609, 0.8099], ["La", 0.376, 0.5534, 0.9322], ["O", 0.731, 0.8672, 0.8177], ["Ga", 0.9097, 0.8796, 0.8244], ["Ga", 0.4715, 0.8336, 0.645], ["O", 0.5348, 0.7823, 0.8651], ["Ga", 0.6717, 0.0091, 0.9463], ["O", 0.2204, 0.3678, 0.9015], ["Ga", 0.6443, 0.255, 0.6974], ["Ga", 0.5491, 0.2345, 0.7618], ["Ga", 0.1564, 0.6676, 0.9477], ["Ga", 0.4074, 0.9195, 0.7978], ["O", 0.9965, 0.1443, 0.6958], ["O", 0.8424, 0.6332, 0.6194], ["O", 0.3907, 0.252, 0.7574], ["Ga", 0.4806, 0.559, 0.7391], ["O", 0.1417, 0.8303, 0.6226], ["O", 0.9318, 0.2839, 0.8727], ["La", 0.7007, 0.5203, 0.9347], ["O", 0.8881, 0.1955, 0.6245], ["O", 0.0867, 0.2068, 0.759], ["La", 0.3102, 0.8016, 0.8751], ["La", 0.9585, 0.3312, 0.9279], ["Ga", 0.0412, 0.1433, 0.7997], ["Ga", 0.514, 0.1537, 0.6355], ["O", 0.0023, 0.9041, 0.6731], ["O", 0.7017, 0.0812, 0.9103], ["Ga", 0.9628, 0.2891, 0.6989], ["O", 0.1752, 0.6287, 0.9114], ["O", 0.9637, 0.6873, 0.7448], ["Ga", 0.1691, 0.6915, 0.6418], ["O", 0.7609, 0.6283, 0.7929], ["O", 0.819, 0.4234, 0.906], ["O", 0.9889, 0.0718, 0.8372], ["O", 0.3158, 0.8149, 0.667], ["O", 0.0129, 0.0459, 0.8977], ["Ga", 0.9037, 0.1835, 0.7551], ["La", 0.4983, 0.9018, 0.7166], ["Ga", 0.5462, 0.7547, 0.8267], ["O", 0.3213, 0.6992, 0.6213], ["O", 0.1569, 0.5864, 0.8544], ["O", 0.9986, 0.5078, 0.9609], ["Ga", 0.2928, 0.4583, 0.6833]]}, "structure_after_r2scan": {"lattice_angstrom": [[9.567, 5.524, 0.0], [-9.567, 5.524, 0.0], [0.0, 0.0, 48.045]], "sites_fractional": [["Ga", 0.0072, 0.5025, 0.5823], ["Ga", 0.1656, 0.8349, 0.5846], ["Ga", 0.9943, 0.9932, 0.5848], ["Ga", 0.1745, 0.3331, 0.5814], ["Ga", 0.3339, 0.6706, 0.5847], ["Ga", 0.3344, 0.164, 0.5839], ["Ga", 0.5055, 0.5024, 0.5833], ["Ga", 0.6648, 0.8329, 0.5852], ["Ga", 0.5023, 0.9958, 0.5844], ["Ga", 0.6654, 0.3286, 0.5819], ["Ga", 0.8366, 0.6652, 0.5825], ["Ga", 0.8429, 0.1714, 0.5864], ["N", 0.1686, 0.6706, 0.5701], ["N", 0.336, 0.9996, 0.5714], ["N", 0.1661, 0.1608, 0.5712], ["N", 0.3389, 0.5048, 0.5708], ["N", 0.5006, 0.8323, 0.5703], ["N", 0.4991, 0.3326, 0.5702], ["N", 0.6698, 0.6687, 0.5708], ["N", 0.8313, 0.001, 0.5717], ["N", 0.6718, 0.1632, 0.5713], ["N", 0.8352, 0.4951, 0.5703], ["N", 0.0012, 0.833, 0.5697], ["N", 0.0065, 0.3346, 0.5705], ["Ga", 0.1674, 0.6679, 0.5298], ["Ga", 0.3336, 0.9996, 0.5303], ["Ga", 0.1662, 0.1647, 0.53], ["Ga", 0.3346, 0.5018, 0.5299], ["Ga", 0.5002, 0.8333, 0.5301], ["Ga", 0.4994, 0.3333, 0.5296], ["Ga", 0.6671, 0.6677, 0.53], ["Ga", 0.8326, 0.0003, 0.5308], ["Ga", 0.6677, 0.1652, 0.5304], ["Ga", 0.8338, 0.4996, 0.5296], ["Ga", 0.0007, 0.8337, 0.5297], ["Ga", 0.9999, 0.3328, 0.5298], ["N", 0.0, 0.5, 0.5166], ["N", 0.1667, 0.8333, 0.5166], ["N", 0.0, 0.0, 0.5166], ["N", 0.1667, 0.3333, 0.5166], ["N", 0.3333, 0.6667, 0.5166], ["N", 0.3333, 0.1667, 0.5166], ["N", 0.5, 0.5, 0.5166], ["N", 0.6667, 0.8333, 0.5166], ["N", 0.5, 0.0, 0.5166], ["N", 0.6667, 0.3333, 0.5166], ["N", 0.8333, 0.6667, 0.5166], ["N", 0.8333, 0.1667, 0.5166], ["Ga", 0.0, 0.5, 0.4759], ["Ga", 0.1667, 0.8333, 0.4759], ["Ga", 0.0, 0.0, 0.4759], ["Ga", 0.1667, 0.3333, 0.4759], ["Ga", 0.3333, 0.6667, 0.4759], ["Ga", 0.3333, 0.1667, 0.4759], ["Ga", 0.5, 0.5, 0.4759], ["Ga", 0.6667, 0.8333, 0.4759], ["Ga", 0.5, 0.0, 0.4759], ["Ga", 0.6667, 0.3333, 0.4759], ["Ga", 0.8333, 0.6667, 0.4759], ["Ga", 0.8333, 0.1667, 0.4759], ["N", 0.1667, 0.6667, 0.4625], ["N", 0.3333, 1.0, 0.4625], ["N", 0.1667, 0.1667, 0.4625], ["N", 0.3333, 0.5, 0.4625], ["N", 0.5, 0.8333, 0.4625], ["N", 0.5, 0.3333, 0.4625], ["N", 0.6667, 0.6667, 0.4625], ["N", 0.8333, 1.0, 0.4625], ["N", 0.6667, 0.1667, 0.4625], ["N", 0.8333, 0.5, 0.4625], ["N", 0.0, 0.8333, 0.4625], ["N", 1.0, 0.3333, 0.4625], ["Ga", 0.1667, 0.6667, 0.4218], ["Ga", 0.3333, 1.0, 0.4218], ["Ga", 0.1667, 0.1667, 0.4218], ["Ga", 0.3333, 0.5, 0.4218], ["Ga", 0.5, 0.8333, 0.4218], ["Ga", 0.5, 0.3333, 0.4218], ["Ga", 0.6667, 0.6667, 0.4218], ["Ga", 0.8333, 1.0, 0.4218], ["Ga", 0.6667, 0.1667, 0.4218], ["Ga", 0.8333, 0.5, 0.4218], ["Ga", 0.0, 0.8333, 0.4218], ["Ga", 1.0, 0.3333, 0.4218], ["N", 0.0, 0.5, 0.4085], ["N", 0.1667, 0.8333, 0.4085], ["N", 0.0, 0.0, 0.4085], ["N", 0.1667, 0.3333, 0.4085], ["N", 0.3333, 0.6667, 0.4085], ["N", 0.3333, 0.1667, 0.4085], ["N", 0.5, 0.5, 0.4085], ["N", 0.6667, 0.8333, 0.4085], ["N", 0.5, 0.0, 0.4085], ["N", 0.6667, 0.3333, 0.4085], ["N", 0.8333, 0.6667, 0.4085], ["N", 0.8333, 0.1667, 0.4085], ["Ga", 0.0, 0.5, 0.3678], ["Ga", 0.1667, 0.8333, 0.3678], ["Ga", 0.0, 0.0, 0.3678], ["Ga", 0.1667, 0.3333, 0.3678], ["Ga", 0.3333, 0.6667, 0.3678], ["Ga", 0.3333, 0.1667, 0.3678], ["Ga", 0.5, 0.5, 0.3678], ["Ga", 0.6667, 0.8333, 0.3678], ["Ga", 0.5, 0.0, 0.3678], ["Ga", 0.6667, 0.3333, 0.3678], ["Ga", 0.8333, 0.6667, 0.3678], ["Ga", 0.8333, 0.1667, 0.3678], ["N", 0.1667, 0.6667, 0.3544], ["N", 0.3333, 1.0, 0.3544], ["N", 0.1667, 0.1667, 0.3544], ["N", 0.3333, 0.5, 0.3544], ["N", 0.5, 0.8333, 0.3544], ["N", 0.5, 0.3333, 0.3544], ["N", 0.6667, 0.6667, 0.3544], ["N", 0.8333, 1.0, 0.3544], ["N", 0.6667, 0.1667, 0.3544], ["N", 0.8333, 0.5, 0.3544], ["N", 0.0, 0.8333, 0.3544], ["N", 1.0, 0.3333, 0.3544], ["H", 0.3333, 1.0, 0.3332], ["H", 0.1667, 0.1667, 0.3332], ["H", 0.3333, 0.5, 0.3332], ["H", 0.5, 0.8333, 0.3332], ["H", 0.6667, 0.6667, 0.3332], ["H", 0.6667, 0.1667, 0.3332], ["H", 0.8333, 0.5, 0.3332], ["H", 0.0, 0.8333, 0.3332], ["H", 1.0, 0.3333, 0.3332], ["Ga", 0.9958, 0.4991, 0.0008], ["Ga", 0.1633, 0.8336, 0.0001], ["Ga", 1.0, 0.0013, 0.9985], ["Ga", 0.1654, 0.3351, 0.9969], ["Ga", 0.3316, 0.6697, 0.0008], ["Ga", 0.3306, 0.1668, 0.002], ["Ga", 0.4986, 0.4988, 0.9991], ["Ga", 0.6642, 0.8337, 0.9973], ["Ga", 0.4987, 0.9997, 0.0004], ["Ga", 0.6644, 0.3326, 0.0005], ["Ga", 0.8304, 0.6679, 0.0035], ["Ga", 0.8338, 0.1674, 0.0005], ["N", 0.1629, 0.6676, 0.0136], ["N", 0.3311, 0.9973, 0.0134], ["N", 0.1636, 0.169, 0.0127], ["N", 0.3311, 0.5004, 0.0123], ["N", 0.4998, 0.8348, 0.0132], ["N", 0.4986, 0.3339, 0.014], ["N", 0.6616, 0.6684, 0.0133], ["N", 0.8328, 0.9984, 0.0124], ["N", 0.6659, 0.1665, 0.0137], ["N", 0.83, 0.4986, 0.014], ["N", 0.0008, 0.837, 0.0139], ["N", 0.0005, 0.3342, 0.013], ["Ga", 0.1663, 0.667, 0.0541], ["Ga", 0.3332, 0.9992, 0.0541], ["Ga", 0.1654, 0.1673, 0.0534], ["Ga", 0.3327, 0.4993, 0.0531], ["Ga", 0.5007, 0.8337, 0.0537], ["Ga", 0.5003, 0.3342, 0.0541], ["Ga", 0.6647, 0.6672, 0.0538], ["Ga", 0.8331, 0.999, 0.0532], ["Ga", 0.6667, 0.1667, 0.054], ["Ga", 0.8328, 0.4992, 0.0544], ["Ga", 0.001, 0.8349, 0.0542], ["Ga", 0.0008, 0.3333, 0.0536], ["N", 0.0, 0.5, 0.0674], ["N", 0.1667, 0.8333, 0.0674], ["N", 0.0, 0.0, 0.0674], ["N", 0.1667, 0.3333, 0.0674], ["N", 0.3333, 0.6667, 0.0674], ["N", 0.3333, 0.1667, 0.0674], ["N", 0.5, 0.5, 0.0674], ["N", 0.6667, 0.8333, 0.0674], ["N", 0.5, 0.0, 0.0674], ["N", 0.6667, 0.3333, 0.0674], ["N", 0.8333, 0.6667, 0.0674], ["N", 0.8333, 0.1667, 0.0674], ["Ga", 0.0, 0.5, 0.1081], ["Ga", 0.1667, 0.8333, 0.1081], ["Ga", 0.0, 0.0, 0.1081], ["Ga", 0.1667, 0.3333, 0.1081], ["Ga", 0.3333, 0.6667, 0.1081], ["Ga", 0.3333, 0.1667, 0.1081], ["Ga", 0.5, 0.5, 0.1081], ["Ga", 0.6667, 0.8333, 0.1081], ["Ga", 0.5, 0.0, 0.1081], ["Ga", 0.6667, 0.3333, 0.1081], ["Ga", 0.8333, 0.6667, 0.1081], ["Ga", 0.8333, 0.1667, 0.1081], ["N", 0.1667, 0.6667, 0.1214], ["N", 0.3333, 1.0, 0.1214], ["N", 0.1667, 0.1667, 0.1214], ["N", 0.3333, 0.5, 0.1214], ["N", 0.5, 0.8333, 0.1214], ["N", 0.5, 0.3333, 0.1214], ["N", 0.6667, 0.6667, 0.1214], ["N", 0.8333, 1.0, 0.1214], ["N", 0.6667, 0.1667, 0.1214], ["N", 0.8333, 0.5, 0.1214], ["N", 0.0, 0.8333, 0.1214], ["N", 1.0, 0.3333, 0.1214], ["Ga", 0.1667, 0.6667, 0.1622], ["Ga", 0.3333, 1.0, 0.1622], ["Ga", 0.1667, 0.1667, 0.1622], ["Ga", 0.3333, 0.5, 0.1622], ["Ga", 0.5, 0.8333, 0.1622], ["Ga", 0.5, 0.3333, 0.1622], ["Ga", 0.6667, 0.6667, 0.1622], ["Ga", 0.8333, 1.0, 0.1622], ["Ga", 0.6667, 0.1667, 0.1622], ["Ga", 0.8333, 0.5, 0.1622], ["Ga", 0.0, 0.8333, 0.1622], ["Ga", 1.0, 0.3333, 0.1622], ["N", 0.0, 0.5, 0.1755], ["N", 0.1667, 0.8333, 0.1755], ["N", 0.0, 0.0, 0.1755], ["N", 0.1667, 0.3333, 0.1755], ["N", 0.3333, 0.6667, 0.1755], ["N", 0.3333, 0.1667, 0.1755], ["N", 0.5, 0.5, 0.1755], ["N", 0.6667, 0.8333, 0.1755], ["N", 0.5, 0.0, 0.1755], ["N", 0.6667, 0.3333, 0.1755], ["N", 0.8333, 0.6667, 0.1755], ["N", 0.8333, 0.1667, 0.1755], ["Ga", 0.0, 0.5, 0.2162], ["Ga", 0.1667, 0.8333, 0.2162], ["Ga", 0.0, 0.0, 0.2162], ["Ga", 0.1667, 0.3333, 0.2162], ["Ga", 0.3333, 0.6667, 0.2162], ["Ga", 0.3333, 0.1667, 0.2162], ["Ga", 0.5, 0.5, 0.2162], ["Ga", 0.6667, 0.8333, 0.2162], ["Ga", 0.5, 0.0, 0.2162], ["Ga", 0.6667, 0.3333, 0.2162], ["Ga", 0.8333, 0.6667, 0.2162], ["Ga", 0.8333, 0.1667, 0.2162], ["N", 0.1667, 0.6667, 0.2295], ["N", 0.3333, 1.0, 0.2295], ["N", 0.1667, 0.1667, 0.2295], ["N", 0.3333, 0.5, 0.2295], ["N", 0.5, 0.8333, 0.2295], ["N", 0.5, 0.3333, 0.2295], ["N", 0.6667, 0.6667, 0.2295], ["N", 0.8333, 1.0, 0.2295], ["N", 0.6667, 0.1667, 0.2295], ["N", 0.8333, 0.5, 0.2295], ["N", 0.0, 0.8333, 0.2295], ["N", 1.0, 0.3333, 0.2295], ["H", 0.3333, 1.0, 0.2508], ["H", 0.1667, 0.1667, 0.2508], ["H", 0.3333, 0.5, 0.2508], ["H", 0.5, 0.8333, 0.2508], ["H", 0.6667, 0.6667, 0.2508], ["H", 0.6667, 0.1667, 0.2508], ["H", 0.8333, 0.5, 0.2508], ["H", 0.0, 0.8333, 0.2508], ["H", 1.0, 0.3333, 0.2508], ["O", 0.2897, 0.8013, 0.738], ["O", 0.832, 0.68, 0.9659], ["O", 0.9835, 0.9648, 0.7909], ["O", 0.7804, 0.0482, 0.7416], ["La", 0.634, 0.2376, 0.8832], ["O", 0.556, 0.118, 0.7866], ["La", 0.8449, 0.0066, 0.6611], ["Ga", 0.9612, 0.8074, 0.6405], ["O", 0.6584, 0.1098, 0.8481], ["O", 0.5007, 0.4962, 0.9609], ["O", 0.5145, 0.0216, 0.961], ["O", 0.6255, 0.8132, 0.6232], ["O", 0.5607, 0.5805, 0.9016], ["O", 0.7625, 0.7376, 0.6639], ["Ga", 0.4926, 0.1704, 0.9488], ["O", 0.8088, 0.8168, 0.8644], ["Ga", 0.3513, 0.3346, 0.6376], ["La", 0.7655, 0.2648, 0.8124], ["O", 0.4977, 0.9951, 0.6233], ["O", 0.9564, 0.9554, 0.6215], ["O", 0.229, 0.2919, 0.8105], ["O", 0.5918, 0.1966, 0.7314], ["O", 0.5578, 0.593, 0.8359], ["Ga", 0.9997, 0.8626, 0.8813], ["La", 0.2658, 0.6318, 0.7669], ["O", 0.7701, 0.411, 0.7728], ["O", 0.7493, 0.443, 0.8441], ["La", 0.2403, 0.9607, 0.6766], ["Ga", 0.6656, 0.5176, 0.8206], ["La", 0.7755, 0.8522, 0.7652], ["O", 0.3262, 0.3434, 0.6741], ["O", 0.7142, 0.4619, 0.6893], ["O", 0.4172, 0.5347, 0.7758], ["Ga", 0.0602, 0.3579, 0.6365], ["O", 0.3544, 0.1769, 0.624], ["O", 0.1365, 0.812, 0.96], ["Ga", 0.6018, 0.6588, 0.6445], ["O", 0.0605, 0.6461, 0.7978], ["O", 0.5089, 0.4932, 0.6228], ["Ga", 0.6235, 0.6823, 0.8709], ["La", 0.9736, 0.5571, 0.8731], ["O", 0.8311, 0.1651, 0.9621], ["O", 0.0123, 0.8333, 0.8392], ["O", 0.6142, 0.9372, 0.6752], ["O", 0.3154, 0.6799, 0.9627], ["O", 0.681, 0.6472, 0.7339], ["O", 0.0178, 0.9925, 0.9597], ["O", 0.3113, 0.9116, 0.835], ["Ga", 0.1741, 0.8697, 0.7493], ["O", 0.9367, 0.2391, 0.7913], ["O", 0.6505, 0.8497, 0.9592], ["O", 0.4551, 0.649, 0.6649], ["O", 0.124, 0.4493, 0.6709], ["La", 0.2248, 0.2219, 0.7217], ["O", 0.1312, 0.8005, 0.8825], ["Ga", 0.9767, 0.8203, 0.9468], ["O", 0.4263, 0.7916, 0.802], ["La", 0.8592, 0.6876, 0.7044], ["La", 0.1547, 0.348, 0.857], ["O", 0.0398, 0.5058, 0.6214], ["O", 0.4961, 0.1594, 0.6748], ["La", 0.8278, 0.4629, 0.6487], ["La", 0.8029, 0.0384, 0.8714], ["O", 0.2456, 0.9269, 0.7847], ["O", 0.4538, 0.1931, 0.9127], ["O", 0.8092, 0.2795, 0.6816], ["Ga", 0.8962, 0.6025, 0.778], ["O", 0.0183, 0.6731, 0.6659], ["La", 0.1985, 0.1628, 0.9275], ["O", 0.5263, 0.772, 0.7462], ["O", 0.2011, 0.9964, 0.7219], ["O", 0.6506, 0.3265, 0.9621], ["O", 0.3314, 0.4993, 0.7205], ["O", 0.1652, 0.3359, 0.958], ["O", 0.908, 0.7415, 0.9125], ["O", 0.5351, 0.357, 0.8027], ["O", 0.1991, 0.3368, 0.6203], ["O", 0.0046, 0.3807, 0.7331], ["O", 0.6513, 0.3072, 0.62], ["Ga", 0.3819, 0.3608, 0.788], ["O", 0.334, 0.1523, 0.9644], ["Ga", 0.1373, 0.8235, 0.8159], ["La", 0.3652, 0.5419, 0.9323], ["O", 0.7218, 0.8739, 0.8114], ["Ga", 0.8958, 0.8973, 0.826], ["Ga", 0.4742, 0.8292, 0.6486], ["O", 0.5438, 0.7953, 0.862], ["Ga", 0.6719, 0.0142, 0.9467], ["O", 0.2198, 0.3546, 0.9018], ["Ga", 0.6515, 0.2796, 0.6982], ["Ga", 0.5729, 0.2783, 0.7653], ["Ga", 0.153, 0.6618, 0.9477], ["Ga", 0.4171, 0.9608, 0.8027], ["O", 0.0101, 0.1768, 0.691], ["O", 0.8408, 0.6474, 0.6199], ["O", 0.414, 0.2912, 0.7544], ["Ga", 0.4996, 0.5928, 0.7404], ["O", 0.1426, 0.8303, 0.6231], ["O", 0.9402, 0.3018, 0.8741], ["La", 0.6972, 0.5256, 0.9328], ["O", 0.8941, 0.2033, 0.6249], ["O", 0.0874, 0.1898, 0.7572], ["La", 0.3227, 0.7894, 0.8742], ["La", 0.965, 0.3344, 0.9286], ["Ga", 0.053, 0.1556, 0.7981], ["Ga", 0.5114, 0.1553, 0.6373], ["O", 0.0176, 0.916, 0.6736], ["O", 0.6976, 0.083, 0.9107], ["Ga", 0.9778, 0.3212, 0.6974], ["O", 0.1606, 0.5939, 0.9133], ["O", 0.9808, 0.734, 0.7485], ["Ga", 0.1697, 0.6906, 0.6423], ["O", 0.7884, 0.6601, 0.7974], ["O", 0.8123, 0.4198, 0.907], ["O", 0.9735, 0.0968, 0.8361], ["O", 0.3118, 0.8044, 0.6683], ["O", 0.0384, 0.0358, 0.8934], ["Ga", 0.9324, 0.2161, 0.7528], ["La", 0.5487, 0.9563, 0.7222], ["Ga", 0.545, 0.7571, 0.8234], ["O", 0.3232, 0.6987, 0.6219], ["O", 0.184, 0.5765, 0.8548], ["O", 0.9988, 0.504, 0.9623], ["Ga", 0.3127, 0.5026, 0.6826]]}, "definitions": "The barrier for holes is the channel's valence edge less the insulator's, and that for electrons is the insulator's conduction edge less the channel's. By our own rule, the glass's valence edge passes over one filled level for every 20 anions, which in oxides usually puts it 0.2 to 0.7 eV under the highest, and with nitrogen can put it further. Its conduction edge passes over up to as many empty levels that are spread over fewer than ten atoms.", "run_times": ["r²SCAN and HSE06 on the channel's crystal (4 atoms): 11 s on 16 vCPUs (Intel Xeon).", "melt, quench and vibrations of the glass with PET-MAD, 6 runs (105 atoms): 949 to 1,960 s each on 4 vCPUs (AMD EPYC, Intel Xeon).", "r²SCAN relaxation of the glass in the DFT code, 6 runs (105 atoms): 133 to 322 s each on 16 vCPUs (AMD EPYC).", "levels of the glass in the DFT code, once with HSE06 and twice with dielectric-dependent PBE0, 6 runs (105 atoms): 443 to 688 s each on 16 vCPUs (AMD EPYC, Intel Xeon).", "melt and quench of the insulator on the channel with PET-MAD, 10 runs (292 atoms): 711 to 6,301 s each on 16 vCPUs (AMD EPYC, Intel Xeon).", "r²SCAN relaxation of the stack in the DFT code, 10 runs (382 atoms): 344 to 1,364 s each on 16 vCPUs (AMD EPYC, Intel Xeon)."]}